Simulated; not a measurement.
{"formula": "TmAgHfS4", "space_group": "Imma", "property": "effective masses", "method": {"name": "r²SCAN without spin–orbit coupling or phonons, as the bare bands' conductivity masses, averaged over each edge's carriers at 300 K", "program": "Our DFT code and BoltzTraP2 26.3.1", "known_error": "We have no test with 4f electrons in the core, and in our tests against HSE06 with spin–orbit coupling, r²SCAN's mean masses were 8% off for the electrons of 12 semiconductors and 13% off for the holes of nine, which were mostly too light."}, "notes": ["A carrier's mass is the harmonic mean over directions.", "The distance to the next band is the least at one k-point, among the states within 0.1 eV of the edge.", "Real 4f levels, which are left out, can lie within the gap, and then take the place of a band edge.", "The remaining notes are on the crystal's structure and ground state.", "Tm is calculated as trivalent, with its 4f electrons held in the core, so their moment and levels are left out. Its PAW file is pslibrary's, regenerated with an added f projector that was set by agreement with VASP.", "Tm's empty 4f level may really lie below the conduction band, and narrow the gap.", "r²SCAN puts Cu's and Ag's filled d levels too high, so such a compound's gap is typically 0.6 to 1.1 eV too narrow, and can close.", "The ground state's values with spin–orbit coupling are our DFT code's without it, plus the changes that VASP finds in r²SCAN, since our DFT code can't add it with our PAW files that hold 4f electrons in the core."], "structure": {"cell": {"a": 7.559, "b": 7.806, "c": 10.913}, "sites": [["Ag", "4e", 0, 0.25, 0.6275], ["Tm", "4a", 0, 0, 0], ["Hf", "4c", 0.25, 0.25, 0.25], ["S", "8h", 0, 0.0259, 0.2473], ["S", "8i", 0.2403, 0.25, 0.0179]], "relaxed_in": "r²SCAN", "starting_structure": "a calculated one from the Alexandria database"}, "values": {"electron_mass_mₑ": 0.42, "electron_masses_by_direction_mₑ": {"along b": 0.34, "along a": 0.35, "along c": 0.78}, "electron_density_of_states_mass_mₑ": 0.41, "effective_density_of_conduction_states_at_300_K_per_cm3": 6.7e+18, "conduction_bottom_at": "Γ", "distance_to_the_next_conduction_band_eV": 0.23, "hole_mass_mₑ": 0.56, "hole_masses_by_direction_mₑ": {"along a": 0.28, "along c": 0.77, "along b": 2.3}, "hole_density_of_states_mass_mₑ": 0.75, "effective_density_of_valence_states_at_300_K_per_cm3": 1.6e+19, "valence_top_at": "Γ", "distance_to_the_next_valence_band_eV": 0.07}, "ground_state": {"method": "r²SCAN", "program": "our DFT code", "energy_above_hull_meV_per_atom": 0, "magnetic_order_without_4f_moments": "none"}, "run_times": {"this_property": ["Our DFT code, r²SCAN single point with band energies (14 atoms, 3×3×3 k-mesh, bands at 38 k-points): 31 s on 4 vCPUs (Intel Xeon).", "Our DFT code, r²SCAN single point with band energies, 5 runs (14 atoms, 3×3×3 k-mesh): from 12 s to 32 s (both of those: bands at 320 k-points) on 16 vCPUs, summing to 1.7 min.", "BoltzTraP2, band interpolation and Boltzmann transport (14 atoms, 6 bands, 608 irreducible k-points): 15 s on 4 vCPUs (Intel Xeon).", "Together these used 30 vCPU-minutes."]}}